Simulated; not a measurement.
{"material": "amorphous Hf₀.₈Er₀.₂O₁.₉ on GaN", "family": "amorphous insulators on GaN and silicon carbide", "design": {"channel": "GaN", "host": "Hf", "guest": "Er", "share": 0.2, "nitrogen": 0}, "what": "one periodic stack of amorphous Hf₀.₈Er₀.₂O₁.₉ and GaN(0001), with two interfaces", "formula": "Er8Ga120Hf32H18N120O85", "method": "Quenched from the melt with the learned potential PET-MAD, and partly relaxed in r²SCAN (our DFT code) with the channel's inner planes held. The barriers use this stack's line-up, HSE06 edges for the channel, and dielectric-dependent PBE0 edges for the vibrating glass. The channel is two mirrored halves, whose backs are capped with hydrogen and face each other across a gap.", "check_against_measurements": {"summary": "Barriers for holes were compared with 18 photoemission values from three groups, mostly of simple oxides on GaN. A change of insulator within one group's values was 0.63 eV off, against 1.03 eV for predicting no change, but among the metal oxides alone it was hardly better than predicting no change. Barriers for electrons failed the same check (1.6 eV off, no better than no change), and oxynitrides, the interface's own dipole and the other properties are unchecked.", "properties": {"barrier for holes": {"bar": "missed, with an error in a change of 0.63 eV, where 0.5 was allowed and predicting no change gives 1.03", "least_change_taken_as_resolved": "0.65 eV"}}, "failed": {"barrier for electrons": "an error in a change of 1.63 eV, against a bar of 0.50 and 1.60 for predicting no change"}}, "known_limit": "Against 12 measured cases on GaN and SiC, ten of this method's conduction edges were within about 0.8 eV, as often high as low. MgO's was about 3 eV too low, and that of an oxide of Al and Ti 1.5 eV too high. So a change in the barrier for electrons between insulators was no better than predicting none. Where our DFT code holds a lanthanide's 4f shell in the core, it uses pslibrary's PAW files with an added f projector. That projector was set by agreement with VASP, so a repeat in VASP isn't wholly independent.", "caveats": ["The learned potential treated Er as Y. DFT has Er with its 4f shell in the core, so the edges leave out any 4f levels.", "By our own rule, a cell is partly crystallised if its cations' strongest Bragg peak is over half a perfect crystal's. Glassy ones have 0.15 to 0.4 of it, and some lie between.", "The hybrid's gaps of these glasses can miss those of real films by about 2 eV either way. Silica's is 9.9 eV against a measured 8.9 (Afanas'ev and Stesmans, 2000), and MgO's barriers on GaN are 2.3 eV for holes and 0.1 for electrons, against a measured 1.2 and 2.8 (Supardan and colleagues, 2019)."], "against_photoemission": "This very pair wasn't compared. In the check's HfO₂ on GaN, the barrier for holes is 0.31 eV above the median of 2 series of measurements (whose values span 1.3 eV). This design may miss by another amount.", "quench_ps": 13.8, "partly_crystallised": false, "strongest_bragg_peak_of_the_cations": 0.441, "barriers_ev": {"electrons": 1.795, "holes": 1.285}, "r2scan_gap_at_one_k_point_ev": 2.428, "largest_force_left_ev_angstrom": 0.145, "structure_from_learned_potential": {"lattice_angstrom": [[9.567, 5.524, 0.0], [-9.567, 5.524, 0.0], [0.0, 0.0, 46.613]], "sites_fractional": [["Ga", 0.0019, 0.5114, 0.6028], ["Ga", 0.1717, 0.8343, 0.5998], ["Ga", 0.9988, 0.989, 0.6038], ["Ga", 0.166, 0.3381, 0.6016], ["Ga", 0.3414, 0.6729, 0.6031], ["Ga", 0.3294, 0.1686, 0.5999], ["Ga", 0.4988, 0.5012, 0.6039], ["Ga", 0.6689, 0.841, 0.6032], ["Ga", 0.5015, 0.0009, 0.6025], ["Ga", 0.666, 0.3325, 0.5943], ["Ga", 0.8268, 0.6647, 0.6017], ["Ga", 0.8427, 0.1734, 0.6034], ["N", 0.1737, 0.6693, 0.5878], ["N", 0.3369, 0.0048, 0.5875], ["N", 0.1597, 0.1648, 0.5886], ["N", 0.3372, 0.5039, 0.5883], ["N", 0.5033, 0.8382, 0.5878], ["N", 0.4999, 0.3358, 0.5878], ["N", 0.6632, 0.6694, 0.5892], ["N", 0.8383, 0.0026, 0.5888], ["N", 0.67, 0.1668, 0.5888], ["N", 0.8315, 0.5009, 0.5876], ["N", 0.9991, 0.8256, 0.5876], ["N", 0.0026, 0.3443, 0.5883], ["Ga", 0.1682, 0.6665, 0.5463], ["Ga", 0.3341, 0.0002, 0.5459], ["Ga", 0.1641, 0.166, 0.5465], ["Ga", 0.334, 0.5011, 0.5467], ["Ga", 0.5003, 0.8332, 0.5464], ["Ga", 0.4984, 0.3341, 0.5453], ["Ga", 0.6658, 0.6673, 0.5469], ["Ga", 0.8341, 0.9999, 0.547], ["Ga", 0.6671, 0.1642, 0.5458], ["Ga", 0.8355, 0.5021, 0.5453], ["Ga", 0.9998, 0.833, 0.5461], ["Ga", 0.0003, 0.3349, 0.5467], ["N", 0.0, 0.5, 0.5325], ["N", 0.1667, 0.8333, 0.5325], ["N", 0.0, 0.0, 0.5325], ["N", 0.1667, 0.3333, 0.5325], ["N", 0.3333, 0.6667, 0.5325], ["N", 0.3333, 0.1667, 0.5325], ["N", 0.5, 0.5, 0.5325], ["N", 0.6667, 0.8333, 0.5325], ["N", 0.5, 0.0, 0.5325], ["N", 0.6667, 0.3333, 0.5325], ["N", 0.8333, 0.6667, 0.5325], ["N", 0.8333, 0.1667, 0.5325], ["Ga", 0.0, 0.5, 0.4905], ["Ga", 0.1667, 0.8333, 0.4905], ["Ga", 0.0, 0.0, 0.4905], ["Ga", 0.1667, 0.3333, 0.4905], ["Ga", 0.3333, 0.6667, 0.4905], ["Ga", 0.3333, 0.1667, 0.4905], ["Ga", 0.5, 0.5, 0.4905], ["Ga", 0.6667, 0.8333, 0.4905], ["Ga", 0.5, 0.0, 0.4905], ["Ga", 0.6667, 0.3333, 0.4905], ["Ga", 0.8333, 0.6667, 0.4905], ["Ga", 0.8333, 0.1667, 0.4905], ["N", 0.1667, 0.6667, 0.4768], ["N", 0.3333, 1.0, 0.4768], ["N", 0.1667, 0.1667, 0.4768], ["N", 0.3333, 0.5, 0.4768], ["N", 0.5, 0.8333, 0.4768], ["N", 0.5, 0.3333, 0.4768], ["N", 0.6667, 0.6667, 0.4768], ["N", 0.8333, 1.0, 0.4768], ["N", 0.6667, 0.1667, 0.4768], ["N", 0.8333, 0.5, 0.4768], ["N", 0.0, 0.8333, 0.4768], ["N", 1.0, 0.3333, 0.4768], ["Ga", 0.1667, 0.6667, 0.4348], ["Ga", 0.3333, 1.0, 0.4348], ["Ga", 0.1667, 0.1667, 0.4348], ["Ga", 0.3333, 0.5, 0.4348], ["Ga", 0.5, 0.8333, 0.4348], ["Ga", 0.5, 0.3333, 0.4348], ["Ga", 0.6667, 0.6667, 0.4348], ["Ga", 0.8333, 1.0, 0.4348], ["Ga", 0.6667, 0.1667, 0.4348], ["Ga", 0.8333, 0.5, 0.4348], ["Ga", 0.0, 0.8333, 0.4348], ["Ga", 1.0, 0.3333, 0.4348], ["N", 0.0, 0.5, 0.421], ["N", 0.1667, 0.8333, 0.421], ["N", 0.0, 0.0, 0.421], ["N", 0.1667, 0.3333, 0.421], ["N", 0.3333, 0.6667, 0.421], ["N", 0.3333, 0.1667, 0.421], ["N", 0.5, 0.5, 0.421], ["N", 0.6667, 0.8333, 0.421], ["N", 0.5, 0.0, 0.421], ["N", 0.6667, 0.3333, 0.421], ["N", 0.8333, 0.6667, 0.421], ["N", 0.8333, 0.1667, 0.421], ["Ga", 0.0, 0.5, 0.3791], ["Ga", 0.1667, 0.8333, 0.3791], ["Ga", 0.0, 0.0, 0.3791], ["Ga", 0.1667, 0.3333, 0.3791], ["Ga", 0.3333, 0.6667, 0.3791], ["Ga", 0.3333, 0.1667, 0.3791], ["Ga", 0.5, 0.5, 0.3791], ["Ga", 0.6667, 0.8333, 0.3791], ["Ga", 0.5, 0.0, 0.3791], ["Ga", 0.6667, 0.3333, 0.3791], ["Ga", 0.8333, 0.6667, 0.3791], ["Ga", 0.8333, 0.1667, 0.3791], ["N", 0.1667, 0.6667, 0.3653], ["N", 0.3333, 1.0, 0.3653], ["N", 0.1667, 0.1667, 0.3653], ["N", 0.3333, 0.5, 0.3653], ["N", 0.5, 0.8333, 0.3653], ["N", 0.5, 0.3333, 0.3653], ["N", 0.6667, 0.6667, 0.3653], ["N", 0.8333, 1.0, 0.3653], ["N", 0.6667, 0.1667, 0.3653], ["N", 0.8333, 0.5, 0.3653], ["N", 0.0, 0.8333, 0.3653], ["N", 1.0, 0.3333, 0.3653], ["H", 0.3333, 1.0, 0.3434], ["H", 0.1667, 0.1667, 0.3434], ["H", 0.3333, 0.5, 0.3434], ["H", 0.5, 0.8333, 0.3434], ["H", 0.6667, 0.6667, 0.3434], ["H", 0.6667, 0.1667, 0.3434], ["H", 0.8333, 0.5, 0.3434], ["H", 0.0, 0.8333, 0.3434], ["H", 1.0, 0.3333, 0.3434], ["Ga", 0.9956, 0.4918, 0.9972], ["Ga", 0.1607, 0.8257, 0.9999], ["Ga", 0.9989, 0.9988, 0.9996], ["Ga", 0.1639, 0.3277, 0.9998], ["Ga", 0.3303, 0.6596, 0.0015], ["Ga", 0.3273, 0.162, 0.0003], ["Ga", 0.4954, 0.498, 0.9987], ["Ga", 0.6616, 0.8301, 0.0029], ["Ga", 0.4967, 0.9935, 0.0005], ["Ga", 0.6648, 0.3261, 0.9997], ["Ga", 0.8303, 0.6624, 0.9986], ["Ga", 0.8269, 0.1595, 0.002], ["N", 0.1588, 0.6587, 0.0131], ["N", 0.3283, 0.9942, 0.0131], ["N", 0.1641, 0.1614, 0.0147], ["N", 0.3316, 0.495, 0.0145], ["N", 0.4948, 0.829, 0.0152], ["N", 0.498, 0.3304, 0.012], ["N", 0.6644, 0.662, 0.0134], ["N", 0.8322, 0.9956, 0.0143], ["N", 0.6602, 0.1601, 0.015], ["N", 0.8305, 0.4958, 0.0122], ["N", 0.9955, 0.8279, 0.013], ["N", 0.9956, 0.3286, 0.0132], ["Ga", 0.1652, 0.6654, 0.0552], ["Ga", 0.3327, 0.9992, 0.0554], ["Ga", 0.1663, 0.1661, 0.0559], ["Ga", 0.3334, 0.4991, 0.0558], ["Ga", 0.4991, 0.8331, 0.0565], ["Ga", 0.4998, 0.3333, 0.0549], ["Ga", 0.6664, 0.6652, 0.0555], ["Ga", 0.8342, 0.9999, 0.0561], ["Ga", 0.6657, 0.1658, 0.0562], ["Ga", 0.8335, 0.4997, 0.0548], ["Ga", 0.9994, 0.8326, 0.0552], ["Ga", 0.0001, 0.3337, 0.0553], ["N", 0.0, 0.5, 0.0694], ["N", 0.1667, 0.8333, 0.0694], ["N", 0.0, 0.0, 0.0694], ["N", 0.1667, 0.3333, 0.0694], ["N", 0.3333, 0.6667, 0.0694], ["N", 0.3333, 0.1667, 0.0694], ["N", 0.5, 0.5, 0.0694], ["N", 0.6667, 0.8333, 0.0694], ["N", 0.5, 0.0, 0.0694], ["N", 0.6667, 0.3333, 0.0694], ["N", 0.8333, 0.6667, 0.0694], ["N", 0.8333, 0.1667, 0.0694], ["Ga", 0.0, 0.5, 0.1114], ["Ga", 0.1667, 0.8333, 0.1114], ["Ga", 0.0, 0.0, 0.1114], ["Ga", 0.1667, 0.3333, 0.1114], ["Ga", 0.3333, 0.6667, 0.1114], ["Ga", 0.3333, 0.1667, 0.1114], ["Ga", 0.5, 0.5, 0.1114], ["Ga", 0.6667, 0.8333, 0.1114], ["Ga", 0.5, 0.0, 0.1114], ["Ga", 0.6667, 0.3333, 0.1114], ["Ga", 0.8333, 0.6667, 0.1114], ["Ga", 0.8333, 0.1667, 0.1114], ["N", 0.1667, 0.6667, 0.1252], ["N", 0.3333, 1.0, 0.1252], ["N", 0.1667, 0.1667, 0.1252], ["N", 0.3333, 0.5, 0.1252], ["N", 0.5, 0.8333, 0.1252], ["N", 0.5, 0.3333, 0.1252], ["N", 0.6667, 0.6667, 0.1252], ["N", 0.8333, 1.0, 0.1252], ["N", 0.6667, 0.1667, 0.1252], ["N", 0.8333, 0.5, 0.1252], ["N", 0.0, 0.8333, 0.1252], ["N", 1.0, 0.3333, 0.1252], ["Ga", 0.1667, 0.6667, 0.1672], ["Ga", 0.3333, 1.0, 0.1672], ["Ga", 0.1667, 0.1667, 0.1672], ["Ga", 0.3333, 0.5, 0.1672], ["Ga", 0.5, 0.8333, 0.1672], ["Ga", 0.5, 0.3333, 0.1672], ["Ga", 0.6667, 0.6667, 0.1672], ["Ga", 0.8333, 1.0, 0.1672], ["Ga", 0.6667, 0.1667, 0.1672], ["Ga", 0.8333, 0.5, 0.1672], ["Ga", 0.0, 0.8333, 0.1672], ["Ga", 1.0, 0.3333, 0.1672], ["N", 0.0, 0.5, 0.1809], ["N", 0.1667, 0.8333, 0.1809], ["N", 0.0, 0.0, 0.1809], ["N", 0.1667, 0.3333, 0.1809], ["N", 0.3333, 0.6667, 0.1809], ["N", 0.3333, 0.1667, 0.1809], ["N", 0.5, 0.5, 0.1809], ["N", 0.6667, 0.8333, 0.1809], ["N", 0.5, 0.0, 0.1809], ["N", 0.6667, 0.3333, 0.1809], ["N", 0.8333, 0.6667, 0.1809], ["N", 0.8333, 0.1667, 0.1809], ["Ga", 0.0, 0.5, 0.2229], ["Ga", 0.1667, 0.8333, 0.2229], ["Ga", 0.0, 0.0, 0.2229], ["Ga", 0.1667, 0.3333, 0.2229], ["Ga", 0.3333, 0.6667, 0.2229], ["Ga", 0.3333, 0.1667, 0.2229], ["Ga", 0.5, 0.5, 0.2229], ["Ga", 0.6667, 0.8333, 0.2229], ["Ga", 0.5, 0.0, 0.2229], ["Ga", 0.6667, 0.3333, 0.2229], ["Ga", 0.8333, 0.6667, 0.2229], ["Ga", 0.8333, 0.1667, 0.2229], ["N", 0.1667, 0.6667, 0.2366], ["N", 0.3333, 1.0, 0.2366], ["N", 0.1667, 0.1667, 0.2366], ["N", 0.3333, 0.5, 0.2366], ["N", 0.5, 0.8333, 0.2366], ["N", 0.5, 0.3333, 0.2366], ["N", 0.6667, 0.6667, 0.2366], ["N", 0.8333, 1.0, 0.2366], ["N", 0.6667, 0.1667, 0.2366], ["N", 0.8333, 0.5, 0.2366], ["N", 0.0, 0.8333, 0.2366], ["N", 1.0, 0.3333, 0.2366], ["H", 0.3333, 1.0, 0.2585], ["H", 0.1667, 0.1667, 0.2585], ["H", 0.3333, 0.5, 0.2585], ["H", 0.5, 0.8333, 0.2585], ["H", 0.6667, 0.6667, 0.2585], ["H", 0.6667, 0.1667, 0.2585], ["H", 0.8333, 0.5, 0.2585], ["H", 0.0, 0.8333, 0.2585], ["H", 1.0, 0.3333, 0.2585], ["Hf", 0.6528, 0.5839, 0.6738], ["O", 0.4086, 0.0719, 0.852], ["O", 0.6216, 0.1184, 0.911], ["O", 0.7166, 0.4314, 0.8081], ["Hf", 0.4151, 0.019, 0.7729], ["O", 0.7067, 0.9694, 0.6968], ["O", 0.8823, 0.601, 0.8721], ["O", 0.7894, 0.1356, 0.9631], ["O", 0.2456, 0.6409, 0.8026], ["O", 0.8517, 0.73, 0.6944], ["O", 0.6052, 0.9338, 0.8558], ["Er", 0.7404, 0.8587, 0.733], ["O", 0.501, 0.3154, 0.9124], ["O", 0.1273, 0.3259, 0.7874], ["Hf", 0.3158, 0.7923, 0.9375], ["O", 0.213, 0.2193, 0.8237], ["Er", 0.5242, 0.3072, 0.7221], ["O", 0.1835, 0.856, 0.6397], ["Hf", 0.2985, 0.3182, 0.6681], ["O", 0.3292, 0.149, 0.9595], ["O", 0.1061, 0.1518, 0.6856], ["O", 0.7495, 0.8712, 0.9148], ["O", 0.0515, 0.4285, 0.8522], ["Er", 0.8803, 0.0372, 0.6649], ["O", 0.3772, 0.8356, 0.752], ["Hf", 0.495, 0.1634, 0.9359], ["O", 0.7078, 0.3245, 0.8577], ["O", 0.5562, 0.6721, 0.7492], ["O", 0.5936, 0.7629, 0.8143], ["O", 0.82, 0.6625, 0.9575], ["Hf", 0.399, 0.5716, 0.7163], ["O", 0.9948, 0.8565, 0.9096], ["Hf", 0.2363, 0.795, 0.8232], ["O", 0.0059, 0.9873, 0.7446], ["Hf", 0.9408, 0.0184, 0.8958], ["Hf", 0.1744, 0.0856, 0.7181], ["O", 0.176, 0.3165, 0.9623], ["O", 0.1925, 0.3715, 0.6403], ["O", 0.8949, 0.4245, 0.7448], ["Hf", 0.5218, 0.8546, 0.6715], ["O", 0.4962, 0.4765, 0.6434], ["O", 0.6685, 0.8711, 0.6421], ["O", 0.6541, 0.922, 0.7702], ["Hf", 0.6648, 0.9829, 0.8112], ["O", 0.5752, 0.1721, 0.7491], ["O", 0.6281, 0.1494, 0.8031], ["Hf", 0.223, 0.5644, 0.8781], ["O", 0.8752, 0.1912, 0.6411], ["O", 0.9147, 0.3701, 0.8023], ["O", 0.3341, 0.6994, 0.6985], ["Hf", 0.3057, 0.3117, 0.7849], ["O", 0.7881, 0.4249, 0.9117], ["Er", 0.9598, 0.6387, 0.9219], ["O", 0.1567, 0.8188, 0.9582], ["O", 0.2981, 0.7877, 0.863], ["Hf", 0.1514, 0.9844, 0.9361], ["O", 0.0181, 0.9975, 0.9608], ["Hf", 0.8912, 0.4638, 0.8379], ["Hf", 0.9956, 0.747, 0.6623], ["Hf", 0.0326, 0.8534, 0.7701], ["O", 0.461, 0.3285, 0.8568], ["O", 0.0515, 0.154, 0.8636], ["O", 0.3367, 0.9835, 0.914], ["O", 0.9653, 0.4662, 0.9571], ["Hf", 0.2411, 0.8093, 0.7179], ["O", 0.6805, 0.4547, 0.7542], ["Hf", 0.6092, 0.7323, 0.8581], ["O", 0.5748, 0.7047, 0.6908], ["O", 0.7113, 0.4611, 0.6965], ["O", 0.4819, 0.8383, 0.9114], ["O", 0.6262, 0.6062, 0.8991], ["Hf", 0.6702, 0.6851, 0.9393], ["O", 0.2909, 0.5597, 0.752], ["Hf", 0.439, 0.719, 0.7788], ["O", 0.974, 0.9267, 0.6418], ["Hf", 0.0413, 0.2574, 0.8272], ["O", 0.5064, 0.5194, 0.9584], ["O", 0.9043, 0.8036, 0.8045], ["O", 0.8017, 0.6387, 0.6414], ["O", 0.1538, 0.9134, 0.6915], ["O", 0.2324, 0.4275, 0.6942], ["O", 0.4197, 0.2064, 0.7933], ["Er", 0.0905, 0.4956, 0.7709], ["O", 0.4901, 0.0014, 0.6422], ["Er", 0.6774, 0.611, 0.7912], ["O", 0.6641, 0.287, 0.9604], ["O", 0.3591, 0.1761, 0.6916], ["Er", 0.1664, 0.5439, 0.6658], ["O", 0.1217, 0.9363, 0.8525], ["O", 0.6934, 0.6182, 0.8427], ["O", 0.0661, 0.7068, 0.75], ["Hf", 0.4665, 0.9611, 0.8787], ["O", 0.0236, 0.6631, 0.8251], ["O", 0.487, 0.9789, 0.9601], ["Hf", 0.8655, 0.5853, 0.7261], ["O", 0.2205, 0.4287, 0.9024], ["O", 0.3057, 0.2588, 0.743], ["Er", 0.3175, 0.3574, 0.9308], ["Hf", 0.8332, 0.2989, 0.9347], ["O", 0.0539, 0.6468, 0.6953], ["O", 0.1821, 0.1313, 0.9049], ["Hf", 0.7375, 0.3234, 0.7734], ["Hf", 0.6724, 0.9802, 0.9338], ["O", 0.4116, 0.9475, 0.693], ["O", 0.3239, 0.6625, 0.9629], ["O", 0.6454, 0.8262, 0.9634], ["O", 0.3593, 0.6951, 0.6428], ["O", 0.2139, 0.9206, 0.7951], ["Hf", 0.6464, 0.4455, 0.8829], ["O", 0.4468, 0.4996, 0.793], ["O", 0.8346, 0.8807, 0.8633], ["O", 0.3242, 0.176, 0.6392], ["O", 0.8339, 0.7177, 0.7523], ["O", 0.409, 0.6161, 0.8632], ["Hf", 0.541, 0.2473, 0.829], ["Hf", 0.9243, 0.7749, 0.8469], ["O", 0.4385, 0.8946, 0.8045], ["O", 0.2606, 0.9839, 0.7424], ["O", 0.4679, 0.445, 0.6977], ["O", 0.8651, 0.0992, 0.8176], ["Hf", 0.2378, 0.1379, 0.8607], ["Hf", 0.3324, 0.0203, 0.6625], ["O", 0.0125, 0.5743, 0.6402], ["O", 0.868, 0.1421, 0.9123], ["O", 0.1632, 0.6563, 0.9102]]}, "structure_after_r2scan": {"lattice_angstrom": [[9.567, 5.524, 0.0], [-9.567, 5.524, 0.0], [0.0, 0.0, 46.613]], "sites_fractional": [["Ga", 0.004, 0.5132, 0.6032], ["Ga", 0.1733, 0.8365, 0.6002], ["Ga", 0.9997, 0.9914, 0.604], ["Ga", 0.168, 0.3405, 0.6021], ["Ga", 0.3433, 0.6751, 0.6032], ["Ga", 0.3309, 0.1707, 0.6002], ["Ga", 0.5009, 0.503, 0.604], ["Ga", 0.6708, 0.8445, 0.6033], ["Ga", 0.5026, 0.0031, 0.6026], ["Ga", 0.6678, 0.3344, 0.5948], ["Ga", 0.8287, 0.6669, 0.602], ["Ga", 0.8445, 0.1743, 0.6036], ["N", 0.1754, 0.6718, 0.5879], ["N", 0.338, 0.0068, 0.5876], ["N", 0.1615, 0.1672, 0.5888], ["N", 0.3392, 0.5059, 0.5885], ["N", 0.5048, 0.8405, 0.5879], ["N", 0.5015, 0.3375, 0.5879], ["N", 0.6652, 0.6719, 0.5895], ["N", 0.8401, 0.0045, 0.5885], ["N", 0.6719, 0.1687, 0.5889], ["N", 0.8335, 0.5031, 0.5879], ["N", 0.0007, 0.828, 0.5879], ["N", 0.0042, 0.3459, 0.5886], ["Ga", 0.1685, 0.6671, 0.5465], ["Ga", 0.3342, 0.0006, 0.5461], ["Ga", 0.1642, 0.1663, 0.5468], ["Ga", 0.3342, 0.5014, 0.5468], ["Ga", 0.5004, 0.8335, 0.5465], ["Ga", 0.4986, 0.3344, 0.5455], ["Ga", 0.6659, 0.6678, 0.5471], ["Ga", 0.8345, 0.0003, 0.5471], ["Ga", 0.6675, 0.1646, 0.5461], ["Ga", 0.8358, 0.5024, 0.5456], ["Ga", 0.0001, 0.8332, 0.5463], ["Ga", 0.0008, 0.3353, 0.5469], ["N", 0.0, 0.5, 0.5325], ["N", 0.1667, 0.8333, 0.5325], ["N", 0.0, 0.0, 0.5325], ["N", 0.1667, 0.3333, 0.5325], ["N", 0.3333, 0.6667, 0.5325], ["N", 0.3333, 0.1667, 0.5325], ["N", 0.5, 0.5, 0.5325], ["N", 0.6667, 0.8333, 0.5325], ["N", 0.5, 0.0, 0.5325], ["N", 0.6667, 0.3333, 0.5325], ["N", 0.8333, 0.6667, 0.5325], ["N", 0.8333, 0.1667, 0.5325], ["Ga", 0.0, 0.5, 0.4905], ["Ga", 0.1667, 0.8333, 0.4905], ["Ga", 0.0, 0.0, 0.4905], ["Ga", 0.1667, 0.3333, 0.4905], ["Ga", 0.3333, 0.6667, 0.4905], ["Ga", 0.3333, 0.1667, 0.4905], ["Ga", 0.5, 0.5, 0.4905], ["Ga", 0.6667, 0.8333, 0.4905], ["Ga", 0.5, 0.0, 0.4905], ["Ga", 0.6667, 0.3333, 0.4905], ["Ga", 0.8333, 0.6667, 0.4905], ["Ga", 0.8333, 0.1667, 0.4905], ["N", 0.1667, 0.6667, 0.4768], ["N", 0.3333, 1.0, 0.4768], ["N", 0.1667, 0.1667, 0.4768], ["N", 0.3333, 0.5, 0.4768], ["N", 0.5, 0.8333, 0.4768], ["N", 0.5, 0.3333, 0.4768], ["N", 0.6667, 0.6667, 0.4768], ["N", 0.8333, 1.0, 0.4768], ["N", 0.6667, 0.1667, 0.4768], ["N", 0.8333, 0.5, 0.4768], ["N", 0.0, 0.8333, 0.4768], ["N", 1.0, 0.3333, 0.4768], ["Ga", 0.1667, 0.6667, 0.4348], ["Ga", 0.3333, 1.0, 0.4348], ["Ga", 0.1667, 0.1667, 0.4348], ["Ga", 0.3333, 0.5, 0.4348], ["Ga", 0.5, 0.8333, 0.4348], ["Ga", 0.5, 0.3333, 0.4348], ["Ga", 0.6667, 0.6667, 0.4348], ["Ga", 0.8333, 1.0, 0.4348], ["Ga", 0.6667, 0.1667, 0.4348], ["Ga", 0.8333, 0.5, 0.4348], ["Ga", 0.0, 0.8333, 0.4348], ["Ga", 1.0, 0.3333, 0.4348], ["N", 0.0, 0.5, 0.421], ["N", 0.1667, 0.8333, 0.421], ["N", 0.0, 0.0, 0.421], ["N", 0.1667, 0.3333, 0.421], ["N", 0.3333, 0.6667, 0.421], ["N", 0.3333, 0.1667, 0.421], ["N", 0.5, 0.5, 0.421], ["N", 0.6667, 0.8333, 0.421], ["N", 0.5, 0.0, 0.421], ["N", 0.6667, 0.3333, 0.421], ["N", 0.8333, 0.6667, 0.421], ["N", 0.8333, 0.1667, 0.421], ["Ga", 0.0, 0.5, 0.3791], ["Ga", 0.1667, 0.8333, 0.3791], ["Ga", 0.0, 0.0, 0.3791], ["Ga", 0.1667, 0.3333, 0.3791], ["Ga", 0.3333, 0.6667, 0.3791], ["Ga", 0.3333, 0.1667, 0.3791], ["Ga", 0.5, 0.5, 0.3791], ["Ga", 0.6667, 0.8333, 0.3791], ["Ga", 0.5, 0.0, 0.3791], ["Ga", 0.6667, 0.3333, 0.3791], ["Ga", 0.8333, 0.6667, 0.3791], ["Ga", 0.8333, 0.1667, 0.3791], ["N", 0.1667, 0.6667, 0.3653], ["N", 0.3333, 1.0, 0.3653], ["N", 0.1667, 0.1667, 0.3653], ["N", 0.3333, 0.5, 0.3653], ["N", 0.5, 0.8333, 0.3653], ["N", 0.5, 0.3333, 0.3653], ["N", 0.6667, 0.6667, 0.3653], ["N", 0.8333, 1.0, 0.3653], ["N", 0.6667, 0.1667, 0.3653], ["N", 0.8333, 0.5, 0.3653], ["N", 0.0, 0.8333, 0.3653], ["N", 1.0, 0.3333, 0.3653], ["H", 0.3333, 1.0, 0.3434], ["H", 0.1667, 0.1667, 0.3434], ["H", 0.3333, 0.5, 0.3434], ["H", 0.5, 0.8333, 0.3434], ["H", 0.6667, 0.6667, 0.3434], ["H", 0.6667, 0.1667, 0.3434], ["H", 0.8333, 0.5, 0.3434], ["H", 0.0, 0.8333, 0.3434], ["H", 1.0, 0.3333, 0.3434], ["Ga", 0.9967, 0.493, 0.9973], ["Ga", 0.1616, 0.8267, 0.9998], ["Ga", 1.0, 0.9994, 0.9995], ["Ga", 0.1647, 0.3287, 0.9994], ["Ga", 0.331, 0.6607, 0.0015], ["Ga", 0.3283, 0.1632, 0.0003], ["Ga", 0.4968, 0.4996, 0.9986], ["Ga", 0.6623, 0.8313, 0.0029], ["Ga", 0.4975, 0.9946, 0.0005], ["Ga", 0.6655, 0.3269, 0.9999], ["Ga", 0.8317, 0.6634, 0.9984], ["Ga", 0.8278, 0.1607, 0.002], ["N", 0.16, 0.6599, 0.0131], ["N", 0.329, 0.9951, 0.0131], ["N", 0.165, 0.1626, 0.0146], ["N", 0.3325, 0.4959, 0.0143], ["N", 0.4959, 0.8303, 0.0153], ["N", 0.4988, 0.3317, 0.0121], ["N", 0.666, 0.6633, 0.0133], ["N", 0.8333, 0.9967, 0.0142], ["N", 0.6611, 0.1612, 0.0151], ["N", 0.8314, 0.4968, 0.0122], ["N", 0.9967, 0.8286, 0.013], ["N", 0.9966, 0.3298, 0.0132], ["Ga", 0.1651, 0.6654, 0.0552], ["Ga", 0.3327, 0.9993, 0.0554], ["Ga", 0.1665, 0.1664, 0.0558], ["Ga", 0.3334, 0.4992, 0.0557], ["Ga", 0.4992, 0.8333, 0.0564], ["Ga", 0.4999, 0.3335, 0.0549], ["Ga", 0.6667, 0.6655, 0.0554], ["Ga", 0.8343, 0.0, 0.056], ["Ga", 0.6656, 0.1659, 0.0562], ["Ga", 0.8337, 0.5, 0.0548], ["Ga", 0.9994, 0.8327, 0.0551], ["Ga", 0.0003, 0.3338, 0.0552], ["N", 0.0, 0.5, 0.0694], ["N", 0.1667, 0.8333, 0.0694], ["N", 0.0, 0.0, 0.0694], ["N", 0.1667, 0.3333, 0.0694], ["N", 0.3333, 0.6667, 0.0694], ["N", 0.3333, 0.1667, 0.0694], ["N", 0.5, 0.5, 0.0694], ["N", 0.6667, 0.8333, 0.0694], ["N", 0.5, 0.0, 0.0694], ["N", 0.6667, 0.3333, 0.0694], ["N", 0.8333, 0.6667, 0.0694], ["N", 0.8333, 0.1667, 0.0694], ["Ga", 0.0, 0.5, 0.1114], ["Ga", 0.1667, 0.8333, 0.1114], ["Ga", 0.0, 0.0, 0.1114], ["Ga", 0.1667, 0.3333, 0.1114], ["Ga", 0.3333, 0.6667, 0.1114], ["Ga", 0.3333, 0.1667, 0.1114], ["Ga", 0.5, 0.5, 0.1114], ["Ga", 0.6667, 0.8333, 0.1114], ["Ga", 0.5, 0.0, 0.1114], ["Ga", 0.6667, 0.3333, 0.1114], ["Ga", 0.8333, 0.6667, 0.1114], ["Ga", 0.8333, 0.1667, 0.1114], ["N", 0.1667, 0.6667, 0.1252], ["N", 0.3333, 1.0, 0.1252], ["N", 0.1667, 0.1667, 0.1252], ["N", 0.3333, 0.5, 0.1252], ["N", 0.5, 0.8333, 0.1252], ["N", 0.5, 0.3333, 0.1252], ["N", 0.6667, 0.6667, 0.1252], ["N", 0.8333, 1.0, 0.1252], ["N", 0.6667, 0.1667, 0.1252], ["N", 0.8333, 0.5, 0.1252], ["N", 0.0, 0.8333, 0.1252], ["N", 1.0, 0.3333, 0.1252], ["Ga", 0.1667, 0.6667, 0.1672], ["Ga", 0.3333, 1.0, 0.1672], ["Ga", 0.1667, 0.1667, 0.1672], ["Ga", 0.3333, 0.5, 0.1672], ["Ga", 0.5, 0.8333, 0.1672], ["Ga", 0.5, 0.3333, 0.1672], ["Ga", 0.6667, 0.6667, 0.1672], ["Ga", 0.8333, 1.0, 0.1672], ["Ga", 0.6667, 0.1667, 0.1672], ["Ga", 0.8333, 0.5, 0.1672], ["Ga", 0.0, 0.8333, 0.1672], ["Ga", 1.0, 0.3333, 0.1672], ["N", 0.0, 0.5, 0.1809], ["N", 0.1667, 0.8333, 0.1809], ["N", 0.0, 0.0, 0.1809], ["N", 0.1667, 0.3333, 0.1809], ["N", 0.3333, 0.6667, 0.1809], ["N", 0.3333, 0.1667, 0.1809], ["N", 0.5, 0.5, 0.1809], ["N", 0.6667, 0.8333, 0.1809], ["N", 0.5, 0.0, 0.1809], ["N", 0.6667, 0.3333, 0.1809], ["N", 0.8333, 0.6667, 0.1809], ["N", 0.8333, 0.1667, 0.1809], ["Ga", 0.0, 0.5, 0.2229], ["Ga", 0.1667, 0.8333, 0.2229], ["Ga", 0.0, 0.0, 0.2229], ["Ga", 0.1667, 0.3333, 0.2229], ["Ga", 0.3333, 0.6667, 0.2229], ["Ga", 0.3333, 0.1667, 0.2229], ["Ga", 0.5, 0.5, 0.2229], ["Ga", 0.6667, 0.8333, 0.2229], ["Ga", 0.5, 0.0, 0.2229], ["Ga", 0.6667, 0.3333, 0.2229], ["Ga", 0.8333, 0.6667, 0.2229], ["Ga", 0.8333, 0.1667, 0.2229], ["N", 0.1667, 0.6667, 0.2366], ["N", 0.3333, 1.0, 0.2366], ["N", 0.1667, 0.1667, 0.2366], ["N", 0.3333, 0.5, 0.2366], ["N", 0.5, 0.8333, 0.2366], ["N", 0.5, 0.3333, 0.2366], ["N", 0.6667, 0.6667, 0.2366], ["N", 0.8333, 1.0, 0.2366], ["N", 0.6667, 0.1667, 0.2366], ["N", 0.8333, 0.5, 0.2366], ["N", 0.0, 0.8333, 0.2366], ["N", 1.0, 0.3333, 0.2366], ["H", 0.3333, 1.0, 0.2585], ["H", 0.1667, 0.1667, 0.2585], ["H", 0.3333, 0.5, 0.2585], ["H", 0.5, 0.8333, 0.2585], ["H", 0.6667, 0.6667, 0.2585], ["H", 0.6667, 0.1667, 0.2585], ["H", 0.8333, 0.5, 0.2585], ["H", 0.0, 0.8333, 0.2585], ["H", 1.0, 0.3333, 0.2585], ["Hf", 0.6571, 0.587, 0.6742], ["O", 0.4188, 0.0783, 0.8518], ["O", 0.6254, 0.1232, 0.9113], ["O", 0.7287, 0.4425, 0.8084], ["Hf", 0.4239, 0.0272, 0.7729], ["O", 0.7138, 0.9692, 0.6973], ["O", 0.8916, 0.6083, 0.873], ["O", 0.7913, 0.1392, 0.9632], ["O", 0.2528, 0.6495, 0.8019], ["O", 0.8558, 0.7324, 0.6948], ["O", 0.6129, 0.9408, 0.8558], ["Er", 0.7537, 0.8753, 0.7352], ["O", 0.5033, 0.3182, 0.9124], ["O", 0.138, 0.337, 0.7872], ["Hf", 0.3187, 0.7954, 0.9375], ["O", 0.2218, 0.2321, 0.824], ["Er", 0.5297, 0.3152, 0.7231], ["O", 0.1862, 0.8614, 0.6399], ["Hf", 0.3034, 0.3244, 0.6685], ["O", 0.3319, 0.1539, 0.9595], ["O", 0.1109, 0.1572, 0.6861], ["O", 0.7578, 0.8777, 0.9154], ["O", 0.0617, 0.4374, 0.853], ["Er", 0.8851, 0.0396, 0.6656], ["O", 0.3862, 0.8449, 0.752], ["Hf", 0.4969, 0.1658, 0.9359], ["O", 0.7169, 0.3354, 0.8578], ["O", 0.5653, 0.6899, 0.7477], ["O", 0.6065, 0.7721, 0.8135], ["O", 0.8235, 0.6652, 0.9573], ["Hf", 0.4065, 0.5803, 0.716], ["O", 0.0003, 0.8575, 0.9092], ["Hf", 0.2472, 0.8037, 0.8231], ["O", 0.0134, 0.9955, 0.7454], ["Hf", 0.9469, 0.0276, 0.8958], ["Hf", 0.1818, 0.0931, 0.7186], ["O", 0.1766, 0.3195, 0.9618], ["O", 0.1973, 0.3781, 0.6406], ["O", 0.9052, 0.4356, 0.7459], ["Hf", 0.5279, 0.8607, 0.6717], ["O", 0.5014, 0.4786, 0.6435], ["O", 0.6737, 0.8807, 0.6418], ["O", 0.6678, 0.9384, 0.7702], ["Hf", 0.6751, 0.9922, 0.8113], ["O", 0.5845, 0.1828, 0.7494], ["O", 0.6377, 0.1584, 0.8035], ["Hf", 0.2341, 0.5723, 0.8781], ["O", 0.8782, 0.1886, 0.6412], ["O", 0.9265, 0.3791, 0.8031], ["O", 0.3385, 0.7061, 0.6985], ["Hf", 0.3167, 0.323, 0.7852], ["O", 0.7919, 0.4311, 0.9123], ["Er", 0.9652, 0.6426, 0.9216], ["O", 0.1589, 0.8202, 0.9581], ["O", 0.3059, 0.7937, 0.8632], ["Hf", 0.154, 0.9854, 0.9358], ["O", 0.0214, 0.9978, 0.9608], ["Hf", 0.9024, 0.4741, 0.8385], ["Hf", 0.0007, 0.7493, 0.6628], ["Hf", 0.0397, 0.861, 0.7709], ["O", 0.4684, 0.3353, 0.857], ["O", 0.0593, 0.1665, 0.8639], ["O", 0.3389, 0.9866, 0.9142], ["O", 0.9674, 0.4705, 0.9572], ["Hf", 0.248, 0.8162, 0.7183], ["O", 0.6872, 0.4633, 0.7547], ["Hf", 0.6182, 0.7404, 0.8574], ["O", 0.5733, 0.7051, 0.6881], ["O", 0.7151, 0.4642, 0.6976], ["O", 0.4862, 0.8422, 0.9115], ["O", 0.634, 0.6133, 0.8991], ["Hf", 0.6742, 0.6886, 0.9394], ["O", 0.2976, 0.5681, 0.7516], ["Hf", 0.4484, 0.7276, 0.7785], ["O", 0.975, 0.9317, 0.642], ["Hf", 0.0494, 0.2676, 0.8269], ["O", 0.5091, 0.521, 0.9584], ["O", 0.9129, 0.8081, 0.8054], ["O", 0.8066, 0.6421, 0.6417], ["O", 0.159, 0.9196, 0.692], ["O", 0.2395, 0.4362, 0.6939], ["O", 0.4308, 0.2183, 0.7935], ["Er", 0.1001, 0.5017, 0.7713], ["O", 0.492, 0.0069, 0.6421], ["Er", 0.6899, 0.6185, 0.7922], ["O", 0.665, 0.2903, 0.9606], ["O", 0.3665, 0.1838, 0.6922], ["Er", 0.1755, 0.5533, 0.6663], ["O", 0.1298, 0.95, 0.8529], ["O", 0.7038, 0.627, 0.8426], ["O", 0.0732, 0.7172, 0.7501], ["Hf", 0.4732, 0.9669, 0.8787], ["O", 0.0347, 0.6733, 0.8263], ["O", 0.4882, 0.9822, 0.9603], ["Hf", 0.8701, 0.5925, 0.7268], ["O", 0.2465, 0.4431, 0.9023], ["O", 0.3134, 0.2675, 0.7434], ["Er", 0.3228, 0.3577, 0.9318], ["Hf", 0.8348, 0.3028, 0.935], ["O", 0.0617, 0.6527, 0.6954], ["O", 0.1839, 0.1366, 0.9055], ["Hf", 0.7462, 0.3331, 0.7738], ["Hf", 0.6769, 0.9837, 0.9339], ["O", 0.4179, 0.9545, 0.6933], ["O", 0.3285, 0.6682, 0.9631], ["O", 0.6485, 0.829, 0.9635], ["O", 0.3622, 0.7001, 0.6428], ["O", 0.2229, 0.929, 0.7952], ["Hf", 0.6514, 0.4507, 0.8835], ["O", 0.4604, 0.5117, 0.7915], ["O", 0.8425, 0.8897, 0.8635], ["O", 0.3262, 0.1796, 0.6395], ["O", 0.8396, 0.7267, 0.7532], ["O", 0.418, 0.6254, 0.8613], ["Hf", 0.5503, 0.2549, 0.8294], ["Hf", 0.9346, 0.7836, 0.848], ["O", 0.4485, 0.9025, 0.8045], ["O", 0.2711, 0.9945, 0.7424], ["O", 0.4744, 0.4507, 0.6986], ["O", 0.8762, 0.107, 0.817], ["Hf", 0.2442, 0.1505, 0.8611], ["Hf", 0.3364, 0.0261, 0.6631], ["O", 0.0188, 0.5773, 0.6406], ["O", 0.8711, 0.1479, 0.9123], ["O", 0.1663, 0.6583, 0.9102]]}, "definitions": "The barrier for holes is the channel's valence edge less the insulator's, and that for electrons is the insulator's conduction edge less the channel's. By our own rule, the glass's valence edge passes over one filled level for every 20 anions, which in oxides usually puts it 0.2 to 0.7 eV under the highest, and with nitrogen can put it further. Its conduction edge passes over up to as many empty levels that are spread over fewer than ten atoms.", "run_times": ["r²SCAN and HSE06 on the channel's crystal in our DFT code (4 atoms): 11 s on 16 vCPUs (Intel Xeon).", "melt, quench and vibrations of the glass with PET-MAD, 6 runs (87 atoms): 873 to 2,507 s each on 4 vCPUs (AMD EPYC, Intel Xeon).", "r²SCAN relaxation of the glass in our DFT code, 6 runs (87 atoms): 126 to 917 s each on 16 vCPUs (AMD EPYC, Intel Xeon).", "levels of the glass in our DFT code, once with HSE06 and twice with dielectric-dependent PBE0, 6 runs (87 atoms): 383 to 683 s each on 16 vCPUs (Intel Xeon).", "melt and quench of the insulator on the channel with PET-MAD, 10 runs (293 atoms): 620 to 1,708 s each on 16 vCPUs (AMD EPYC, Intel Xeon).", "r²SCAN relaxation of the stack in our DFT code, 10 runs (383 atoms): 606 to 1,293 s each on 16 vCPUs (Intel Xeon)."]}